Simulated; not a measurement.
{"film": "Ru", "face": "Ru(10-11)", "precursor": "Ru(C2H5)Cp(CO)2", "co_reactants": ["HCOOH"], "abbreviations": {"CpH": "cyclopentadiene, C5H6", "Cp": "cyclopentadienyl, C5H5"}, "about": "A calculated cycle of thermal atomic layer deposition (ALD), in growth on one face of the film itself, so it says nothing of nucleation on another material. Its values are calculated, and use a measurement only where they say so. The precursor and the process may never have been tried, and volatility wasn't calculated. * marks an adsorbed species, (g) a gas and (s) a solid. Formulas show which atoms are joined, and no multiple bonds.", "caveat": "In rev-vdW-DF2's tests of this slab with Cl, CO and an adatom, a finer k-mesh than the energies' moved an energy of adsorption by up to 0.02 eV (1.0%), a wider cell (where the site was the same) by 0.008 eV (0.4%), and more held layers by 0.09 eV (4.8%), where the percentages are of those energies' mean size.", "series": ["Thermal ALD on Ru(10-11) with HCOOH, in which the metal's precursor changes", "Thermal ALD on Ru(10-11) from Ru(C2H5)Cp(CO)2, in which the co-reactant changes", "Thermal ALD from Ru(C2H5)Cp(CO)2 and HCOOH, in which the film or its face changes"], "conditions": "Ru(C2H5)Cp(CO)2 at 10 Pa for 2 s, then HCOOH at 100 Pa for 10 s, each followed by 5 s in vacuum.", "method": {"slab": "The slab was cut from the crystal at rev-vdW-DF2's lattice (a = 2.711, c = 4.276 Å), and is 6.5 Å thick, with its lowest 50% of atoms held. In rev-vdW-DF2 its surface energy is 10% above that of the lowest face that was tried, (0001).", "dft": "Plane-wave PAW DFT in our DFT code. Each adsorbed fragment and each step was calculated alone on a slab about 11 to 14 Å wide. Learned potentials proposed poses and paths, and rev-vdW-DF2 gave the structures and the adsorbates' harmonic vibrations. r²SCAN+rVV10, optB88-vdW and RPBE are single points on those. optB88-vdW is close kin to rev-vdW-DF2, so their agreement shows little. RPBE has no dispersion, and can leave a molecule unbound on those structures, which acts as a false barrier to its landing, so its kinetics means little for bulky precursors.", "network": "The steps were listed by rule: the loss of each ligand, the scissions of small fragments, chosen transfers of H and of ligands, and the ways to volatile products. A step outside that list may be faster. A metal complex or silane that any of our cycles doses is taken only in the pose in which it lands, even where a step makes it on the face. Some have a form that is lower by 0.2 to about 2 eV, so such a step can be far too slow. A larger ligand breaks down only by the one or two routes that a rough search with the learned potential PET-MAD found easiest, and takes H in one order. That choice matters: for one Ru precursor, adding other cycles' carbon fragments cut the growth 7 to 600 times, and the precursor's own deposition thousands of times.", "rates": "Harmonic transition-state theory, on the adsorbates' own modes less a saddle's lowest, with those under 50 cm⁻¹ raised to that, and ideal gases with their full entropy. There's no tunnelling, and equivalent paths count once. Diffusion and a molecule's landing in its adsorbed state are assumed to have no barrier. An atom joins or leaves a solid, with no barrier, as a bare adatom. On a flat face a lone one usually lies well above the solid, so the last ligand may leave more easily at a real step or island. A metal atom can also do so with one of the face's O, as at a kink, and in a further run with one halogen. Either can give etching, which may or may not be real. Where DFT's layers of a compound film's own elements, or of Al or Zn, gather into islands, atoms also pass straight between those and the solids, which can speed etching as well as growth, though a step's values are a lone adatom's. Other atoms first have to leave theirs.", "simulation": "Our own mean-field rate equations, with 15 sites a nm² and nothing fitted to measurements, ran from the clean face for up to 100 cycles. Residues can go on building up for thousands, so even a growth that isn't marked as still changing may later fall, or stop. By-products never return, one with a metal, Si or B but no C or H leaves no faster than its vapour pressure in that functional allows (where it isn't also a reactant, and the calculated solids and 100 Pa of O2 can make it up; RPBE's is often many powers of ten above the others', and can give false etching), and the face keeps its structure. In a cycle, residues stay on top and block the face, and a solid that their chemical potentials favour is only noted. The precursor was also run by itself, on the steps that all its cycles on this face share, and once more with its metal's carbides, nitrides, oxides and phosphides free to grow and one atomic layer of the film within reach. Any carbon of its own can also become graphite, with no barrier, in a third such run, and in no other. In those three its own O, and its N except on a nitride, are crowded as its other fragments are. No other solid has a surface of its own, so the model can miss the growth of an oxide that ends a real window. The cycles ended sooner only where they repeated exactly, or were very slow to integrate. Any others are marked as still changing if their deposit varied by over 5% plus 0.005 atoms a nm² in the last 30, unless they swing. A swing's mean can depend on the time steps. Bare foreign adatoms that are under 1e-20 a site name no solid, unless the face also holds islands of them, or bare carbon chains.", "crowding": "A fragment's binding weakens as in DFT's layers of it, or of one with the same two or more atoms other than H, and steeply beyond the densest, which a small cell can make too sharp for a large ligand. Any other, and NH3, is raised by the layer's spreading pressure times its van der Waals footprint, and if it's volatile by at most its binding. Any attraction in DFT's layers is left out, unless single atoms gather into islands. A gas with a calculated vapour pressure counts as volatile above 1e-4 Pa, a sharp switch that can itself start or stop the growth. Only this cycle's own layers lend their curves, so another cycle on this face may crowd the same fragment differently. A molecule that may lie on top of the layer takes almost no room, so one that evaporates slowly can pile up past a layer. A metal complex's saddle is raised as its reactants are, and any other by the mean of its two sides. There are no hydrogen bonds between unlike species, so NH3 and H2O are hindered too much. In 5678 of our rev-vdW-DF2 calculations of a fragment or a saddle in a layer of another, made after this rule was chosen, the mean rise was 0.52 eV, and 0.80 eV by this rule, whose mean error was 0.50 eV (77% of the rises' mean size). 40% of those layers were of O, CO, Cl or F, and 75% on pure metals. A full layer can jam, since a step's products need their whole size in it, which can give a false lack of growth. Growth can be very sensitive to those sizes: making one residue 7% smaller cut one cycle's a hundredfold, and giving fragments that differ only in H their own sizes, in place of one, moved some onsets by over 200 K, in several functionals alike. The model also assumes that H crowds only H, that bare metal atoms crowd only each other, that a co-reactant's own O, N, halogen, Si, B, Al or Zn species crowd only each other (but for O beside a halide or oxide precursor), and that all the rest crowd each other. In DFT's layers those groups do crowd each other. The assumption stands in for a real layer's defects and for reactions on top of it, so the groups' amounts can add up to more than a real face holds. One further run has a single group. Where a layer was calculated in two cells, and its lone fragment binds more strongly in the wider one than in the narrower, that gain is left out, as is any smaller repulsion."}, "checks_against_measurements": ["This model missed our pass mark against published processes (70% of each outcome right, and temperatures within 50 K, better than guessing their median and 75% in order). So did an earlier version, whose cases guided its changes. It ran at its own doses, on flat faces, and is fitted to no case, but wasn't built blind to any. Growth counted, self-limited or not, at any temperature that the paper tried, unless one foreign solid stayed favoured. The figures are rev-vdW-DF2's. Its new cases are too few for a pass. Of 6 processes that grew the metal, it grew it in 3, but all of those are just old cases with one more dose. In 6 that grew an oxide or a nitride, it grew no metal, but nothing else either. For 7 precursors, its temperatures of decomposition were a mean 219 K from the published ones (42% of the absolute temperature; +162 K with its sign), or 120 K (23%; +40 K) if their carbon can become graphite, against 85 K for guessing their median. Many of the published ones are only upper bounds, and one is disputed. On the old cases, which are no test of the changes, it grew the metal in 19 of the 24 that did (RPBE in 4, and rev-vdW-DF2 in 2 if every adsorbate crowds every other), and wrongly in 3 of the 11 that didn't. It was off by 78 K (16%; +58 K) in 18 lowest reported temperatures of growth, against 47 K for guessing, and by 267 K (50%; +255 K) in 8 of decomposition, or 126 K (24%; +37 K) with graphite, against 86 K. Temperatures outside 50 to 650 °C count as those ends, and without graphite 9 of the 15 precursors didn't decompose below 650 °C. Most of the processes that grew the metal burn the ligands of Ru, Rh or Ir, and none confirms the model's growth from a chloride, or of a silicide or an aluminide.", "The model also missed our pass mark on published processes for Co, Cu, Ni, Pt, W and four nitrides, with no silicide or aluminide among them. They were listed beforehand, but the model was then changed after runs on closely related cycles, and a few weren't calculated. In rev-vdW-DF2 it grew the metal in 13 of 15 that did (7 if every adsorbate crowds every other, and 4 in RPBE), though two of those were only a Cu precursor's own decomposition. The count stayed at 13 until more of nitrogen's steps were added, which made it 14, but that came after these results had been seen, so the gain is no test. It grew the metal in just 2 of 12 more that had been set aside as poorer tests. It grew a conducting nitride in 2 of 10 that did, and only from 450 °C. Of 28 that gave an oxide, another nitride or nothing, it wrongly grew the conductor in 11 (4 with that crowding), and nothing in 14. With O₂ or O₃ as the only co-reactant, all 12 processes of Co, Cu, Ni and W really gave oxides, but it gave the metal in 7. It was off by a mean 122 K (23% of the absolute temperature; +89 K with its sign) in 11 lowest reported temperatures of growth, most of all on the nitrides, against 79 K for guessing their median. In 11 temperatures of decomposition, many only bounds and none on Cu or Ni, it was off by 264 K (51%; +264 K), or 135 K (26%; +84 K) with graphite, against 66 K. Those figures count as 650 °C the 2 that didn't grow below that, and the 7 that didn't decompose (1 with graphite).", "Against the tabulated enthalpies of 26 whole reactions of 12 precursors (halides, carbonyls and RuO₄), for each molecule of precursor, the mean absolute error was 1.57 eV (47% of the mean size) in rev-vdW-DF2, 1.59 (47%) in r²SCAN+rVV10, 1.94 (57%) in optB88-vdW and 1.76 (52%) in RPBE. Every one was too far uphill in every method, so the methods' spread doesn't show this error. VASP repeated three of them in all but RPBE, and was a further 0.05 to 0.36 eV uphill (2% to 13% of the error). In rev-vdW-DF2, 93 differences between them of over 0.3 eV (5.1 on average) were 15% off, and 95% had the right sign. So rev-vdW-DF2 missed our pass mark (0.5 eV and 15%). For 3 that burn two precursors' ligands, the mean absolute error was 5.53 eV (8.9% of the mean size) in rev-vdW-DF2, 4.46 (7.1%) in r²SCAN+rVV10, 5.67 (9.1%) in optB88-vdW and 4.88 (7.8%) in RPBE. So rev-vdW-DF2 missed our pass mark (the same).", "Against 15 barriers of small molecules on Ru, Rh, Ir and NiAl, derived from measurements (three are those of functionals that match molecular beams, one of them RPBE), the mean absolute error was 0.41 eV (46% of the mean size) in rev-vdW-DF2, 0.50 (55%) in r²SCAN+rVV10, 0.35 (39%) in optB88-vdW and 0.16 (18%) in RPBE. On average rev-vdW-DF2 put the 7 from the gas 0.56 eV (77%) too low, the 5 splittings on the surface 0.29 eV (31%) too low and the 3 recombinations 0.28 eV (22%) too high. In rev-vdW-DF2, 29 differences between them of over 0.2 eV (0.87 on average) were 58% off, and 86% had the right sign. So rev-vdW-DF2 missed our pass mark (0.2 eV and 25%, with differences under 50% off and 85% right in sign). RPBE met it. Trends between faces are barely tested. No measured case had a halogen, a precursor or a large ligand, or was on Mo or a silicide.", "Against 9 binding energies of H, O and small molecules on Ru, Rh and Ir, derived from measurements, the mean absolute error was 0.33 eV (29% of the mean size) in rev-vdW-DF2, 0.49 (43%) in r²SCAN+rVV10, 0.33 (29%) in optB88-vdW and 0.29 (25%) in RPBE. In rev-vdW-DF2, all of them were too strong. RPBE's error is mostly that of NH₃ and two alkanes, which it binds too weakly or not at all. In rev-vdW-DF2, 7 differences between them of over 0.2 eV (0.61 on average) were 25% off, and 100% had the right sign. So rev-vdW-DF2 missed our pass mark (0.2 eV and 25%, with differences under 50% off and 85% right in sign). Trends between faces are barely tested. No measured case had a halogen, a precursor or a large ligand, or was on Mo or a compound."], "this_network": {"fragments": 80, "steps": {"with a saddle": 123, "with no saddle on their lowest proposed path": 1, "with an estimated top": 3}, "layers": 14}, "how_steps_are_given": "Each functional's list is the reaction energy and the barrier (electronic, in eV), and log10 of the rate constant per second at 200, 300 and 400 °C. All are for the bare face, and count from reactants that lie apart, so crowding changes them. A rate is the constant times each reactant's coverage, and a landing's is for one site at its dose's pressure. The bonds and the prefactor are rev-vdW-DF2's, and the prefactor goes with the electronic barrier at 300 °C. The lists of fastest steps rank only scissions, chosen transfers and desorption, and not additions or most other reverse steps, which may be faster.", "cycle": {"simulation": "rev-vdW-DF2's at 375 °C", "outcome": "self-limited growth", "its last cycle's balance for each Ru atom, to two figures, without traces but with side reactions, which an endless supply of gas can make huge": "Ru(C2H5)Cp(CO)2(g) + 3.2e+06 HCOOH(g) → Ru(s) + 0.68 C2H4(g) + 3.2e+06 CO2(g) + 4900 CO(g) + 3.2e+06 H2(g) + 4900 H2O(g)", "route": "One closed route along that cycle's net flows, for one unit of Ru. Others run beside it, so its net reaction needn't be the balance.", "net": {"reaction": "Ru(C2H5)Cp(CO)2(g) + 7 HCOOH(g) → Ru(s) + 16 CO(g) + 12 H2(g)", "electronic energy, and free energy at 200, 300 and 400 °C with each gas at 1 bar, in eV": {"rev-vdW-DF2": [19.06, 2.66, -0.09, -2.85], "r²SCAN+rVV10": [20.81, 4.42, 1.67, -1.09], "optB88-vdW": [17.82, 1.43, -1.33, -4.09], "RPBE": [16.44, 0.05, -2.71, -5.47]}, "agreement": "The functionals disagree on the sign at 300 °C, where they differ by up to 4.38 eV, or 302% of its mean size.", "by_other_methods": {"about": "Enthalpy at 298 K, partly from measurement. The gases and the solid's free atoms are in each method, in Gaussians, with rev-vdW-DF2's vibrations. The atoms condense by their elements' measured enthalpies of sublimation (CRC Handbook, 2000), and a compound forms from its elements in rev-vdW-DF2. It has no spin–orbit coupling, whose lowering of a heavy atom would put deposition further downhill. No rate or simulation uses it. Against the tabulated enthalpies of 12 reductions of gaseous halides and oxides by H₂, the mean absolute error was 0.46 eV (20% of the mean size) in ωB97M-V, 0.55 (23%) in ωB97M(2) and 0.35 (15%) in CCSD(T). So ωB97M-V missed our pass mark (0.5 eV and 15%). On the 26 reactions by which the slabs' methods were checked, the mean absolute error was 0.72 eV (21% of the mean size) in ωB97M-V, 0.85 (25%) in ωB97M(2) and 0.32 (9.4%) in CCSD(T). On the 3 that burn ligands, the mean absolute error was 1.68 eV (2.7% of the mean size) in ωB97M-V, 1.68 (2.7%) in ωB97M(2) and 0.32 (2.1%) in CCSD(T) (on the 1 that gave a value). No scored case had Rh or Ir.", "enthalpy_at_25_°C_eV": {"CCSD(T)": 11.06, "ωB97M-V": 11.67, "ωB97M(2)": 11.99}}}, "doses": [{"dose": "Ru(C2H5)Cp(CO)2", "sum": "Ru(C2H5)Cp(CO)2(g) → Ru(s) + 7/4 CCHCHC* + 2 CO(g) + 13/4 H2(g)", "steps": [{"step": "Ru(C2H5)Cp(CO)2(g) → Ru(C2H5)Cp(CO)2*", "rev-vdW-DF2": [-3.6, 0.0, 3.7, 3.7, 3.6], "r²SCAN+rVV10": [-4.15, 0.0, 3.7, 3.7, 3.6], "optB88-vdW": [-3.28, 0.0, 3.7, 3.7, 3.6], "RPBE": [-0.73, 0.0, 3.7, 3.5, 2.5]}, {"step": "Ru(C2H5)Cp(CO)2* → Ru(cyclo[CCHCHCHCH])(C2H5)(CO)2* + H*", "rev-vdW-DF2": [-1.54, 0.13, 13.0, 13.1, 13.1], "r²SCAN+rVV10": [-1.69, 0.07, 13.0, 13.1, 13.1], "optB88-vdW": [-1.5, 0.23, 12.3, 12.5, 12.6], "RPBE": [-1.41, 0.28, 11.7, 12.0, 12.2], "bonds_at_the_saddle": "C–H 1.54 Å", "log10_prefactor": 14.3}, {"step": "Ru(cyclo[CCHCHCHCH])(C2H5)(CO)2* → Ru(C2H5)(CO)2* + cyclo[CCHCHCHCH]*", "rev-vdW-DF2": [0.03, 0.88, 5.0, 6.6, 7.8], "r²SCAN+rVV10": [-0.05, 0.95, 4.2, 6.0, 7.2], "optB88-vdW": [0.13, 0.83, 5.5, 7.1, 8.2], "RPBE": [0.0, 0.63, 7.6, 8.8, 9.6], "bonds_at_the_saddle": "Ru–C 3.21 Å", "log10_prefactor": 14.3}, {"step": "Ru(C2H5)(CO)2* → Ru(C2H5)(CO)* + CO*", "rev-vdW-DF2": [-0.13, 0.09, 11.9, 12.0, 12.2], "r²SCAN+rVV10": [-0.07, 0.12, 11.6, 11.8, 11.9], "optB88-vdW": [-0.09, 0.07, 12.2, 12.3, 12.4], "RPBE": [-0.21, 0.01, 12.8, 12.8, 12.8], "bonds_at_the_saddle": "Ru–C 2.79 Å", "log10_prefactor": 12.9}, {"step": "cyclo[CCHCHCHCH]* → CHCHCHCCH*", "rev-vdW-DF2": [-0.46, 0.46, 8.4, 9.3, 9.8], "r²SCAN+rVV10": [-0.54, 0.48, 8.2, 9.1, 9.7], "optB88-vdW": [-0.4, 0.49, 8.1, 9.0, 9.6], "RPBE": [-0.42, 0.47, 8.4, 9.2, 9.8], "bonds_at_the_saddle": "C–C 1.89 Å", "log10_prefactor": 13.3}, {"step": "Ru(C2H5)(CO)* → Ru(C2H5)* + CO*", "rev-vdW-DF2": [-0.28, 0.07, 12.1, 12.3, 12.5], "r²SCAN+rVV10": [-0.21, 0.11, 11.7, 11.9, 12.1], "optB88-vdW": [-0.36, 0.0, 13.0, 13.1, 13.1], "RPBE": [-0.51, 0.0, 13.0, 13.1, 13.1], "bonds_at_the_saddle": "Ru–C 2.53 Å", "log10_prefactor": 12.9}, {"step": "CHCHCHCCH* → CHCCHCHC* + H*", "rev-vdW-DF2": [-0.4, 0.37, 10.4, 10.9, 11.3], "r²SCAN+rVV10": [-0.46, 0.38, 10.2, 10.8, 11.2], "optB88-vdW": [-0.36, 0.38, 10.2, 10.8, 11.2], "RPBE": [-0.41, 0.36, 10.4, 11.0, 11.4], "bonds_at_the_saddle": "C–H 1.61 Å", "log10_prefactor": 14.2}, {"step": "CHCCHCHC* → CCHCHC* + CH*", "rev-vdW-DF2": [-1.01, 0.57, 7.2, 8.2, 9.0], "r²SCAN+rVV10": [-1.15, 0.56, 7.3, 8.3, 9.0], "optB88-vdW": [-0.9, 0.65, 6.3, 7.5, 8.3], "RPBE": [-0.92, 0.62, 6.7, 7.8, 8.5], "bonds_at_the_saddle": "C–C 1.89 Å", "log10_prefactor": 13.2}, {"step": "Ru(C2H5)* → Ru(C2H4)* + H*", "rev-vdW-DF2": [-0.32, 0.28, 10.3, 10.7, 10.9], "r²SCAN+rVV10": [-0.42, 0.25, 10.6, 10.9, 11.1], "optB88-vdW": [-0.24, 0.37, 9.3, 9.9, 10.2], "RPBE": [-0.1, 0.43, 8.7, 9.3, 9.8], "bonds_at_the_saddle": "C–H 1.56 Å", "log10_prefactor": 13.1}, {"step": "Ru(C2H4)* → Ru* + C2H4*", "note": "Its top is the highest of several saddles.", "rev-vdW-DF2": [-0.1, 0.36, 8.7, 9.3, 9.7], "r²SCAN+rVV10": [-0.11, 0.33, 9.1, 9.5, 9.9], "optB88-vdW": [-0.01, 0.44, 7.9, 8.6, 9.0], "RPBE": [0.25, 0.7, 5.1, 6.3, 7.1], "bonds_at_the_saddle": "Ru–C 2.23 Å", "log10_prefactor": 12.4}, {"step": "C2H4* → CH2CH* + H*", "rev-vdW-DF2": [-0.28, 0.34, 10.5, 10.9, 11.2], "r²SCAN+rVV10": [-0.34, 0.35, 10.5, 10.9, 11.2], "optB88-vdW": [-0.21, 0.41, 9.8, 10.3, 10.7], "RPBE": [-0.24, 0.42, 9.7, 10.3, 10.7], "bonds_at_the_saddle": "C–H 1.53 Å", "log10_prefactor": 13.9}, {"step": "CH2CH* → C2H2* + H*", "rev-vdW-DF2": [-0.68, 0.08, 13.0, 13.1, 13.1], "r²SCAN+rVV10": [-0.77, 0.1, 12.9, 12.9, 12.9], "optB88-vdW": [-0.56, 0.11, 12.8, 12.9, 12.9], "RPBE": [-0.54, 0.19, 11.9, 12.1, 12.3], "bonds_at_the_saddle": "C–H 1.52 Å", "log10_prefactor": 13.8}, {"step": "C2H2* → CHC* + H*", "rev-vdW-DF2": [-0.27, 0.56, 8.4, 9.3, 9.9], "r²SCAN+rVV10": [-0.35, 0.57, 8.3, 9.2, 9.8], "optB88-vdW": [-0.2, 0.58, 8.3, 9.2, 9.8], "RPBE": [-0.2, 0.61, 7.9, 8.9, 9.6], "bonds_at_the_saddle": "C–H 1.49 Å", "log10_prefactor": 14.2}, {"step": "CO* → CO(g)", "times": "2", "rev-vdW-DF2": [2.19, 2.19, -6.9, -2.9, -0.2], "r²SCAN+rVV10": [2.37, 2.37, -8.8, -4.5, -1.5], "optB88-vdW": [2.07, 2.07, -5.6, -1.8, 0.7], "RPBE": [1.63, 1.63, -0.9, 2.0, 4.0], "log10_prefactor": 16.3}, {"step": "CH* → C* + H*", "times": "1/2", "rev-vdW-DF2": [-0.12, 0.9, 5.1, 6.6, 7.6], "r²SCAN+rVV10": [-0.23, 0.88, 5.3, 6.8, 7.8], "optB88-vdW": [-0.03, 1.01, 4.0, 5.7, 6.8], "RPBE": [-0.03, 0.97, 4.4, 6.0, 7.1], "bonds_at_the_saddle": "C–H 1.47 Å", "log10_prefactor": 14.5}, {"step": "CH* + C* → CHC*", "times": "1/2", "rev-vdW-DF2": [1.05, 1.58, -3.8, -0.8, 1.3], "r²SCAN+rVV10": [1.2, 1.72, -5.2, -2.0, 0.2], "optB88-vdW": [0.97, 1.55, -3.5, -0.6, 1.4], "RPBE": [0.96, 1.52, -3.1, -0.3, 1.7], "bonds_at_the_saddle": "C–C 1.92 Å", "log10_prefactor": 13.1}, {"step": "2 CHC* → CCHCHC*", "times": "3/4", "rev-vdW-DF2": [-0.2, 1.27, -0.8, 1.6, 3.3], "r²SCAN+rVV10": [-0.11, 1.41, -2.3, 0.4, 2.2], "optB88-vdW": [-0.28, 1.22, -0.3, 2.0, 3.6], "RPBE": [-0.21, 1.32, -1.3, 1.1, 2.9], "bonds_at_the_saddle": "C–C 2.02 Å", "log10_prefactor": 12.8}, {"step": "2 H* → H2*, with no saddle by assumption", "times": "13/4", "note": "Many starts of H2* fell apart as they relaxed on the learned potential PET-MAD, so the simulation lets it split and rejoin with no saddle, beside any path that has one. DFT didn't test that.", "reaction_energy_eV": {"rev-vdW-DF2": 0.81, "r²SCAN+rVV10": 0.92, "optB88-vdW": 0.74, "RPBE": 0.74}}, {"step": "H2* → H2(g)", "times": "13/4", "rev-vdW-DF2": [0.53, 0.53, 9.0, 9.9, 10.5], "r²SCAN+rVV10": [0.68, 0.68, 7.4, 8.6, 9.4], "optB88-vdW": [0.47, 0.47, 9.6, 10.4, 10.9], "RPBE": [0.32, 0.32, 11.3, 11.8, 12.1], "log10_prefactor": 14.6}, {"step": "Ru* → Ru(s)", "reaction_energy_eV": {"rev-vdW-DF2": -0.82, "r²SCAN+rVV10": -0.86, "optB88-vdW": -0.75, "RPBE": -0.7}}]}, {"dose": "HCOOH", "sum": "7/4 CCHCHC* + 7 HCOOH(g) → 14 CO(g) + 35/4 H2(g)", "steps": [{"step": "CCHCHC* → 2 CHC*", "times": "7/4", "rev-vdW-DF2": [0.2, 1.47, -1.1, 1.5, 3.4], "r²SCAN+rVV10": [0.11, 1.52, -1.6, 1.1, 3.0], "optB88-vdW": [0.28, 1.5, -1.4, 1.2, 3.1], "RPBE": [0.21, 1.53, -1.7, 1.0, 2.9], "bonds_at_the_saddle": "C–C 2.02 Å", "log10_prefactor": 14.5}, {"step": "HCOOH(g) → HCOOH*", "times": "7", "rev-vdW-DF2": [-1.08, 0.0, 5.1, 5.0, 5.0], "r²SCAN+rVV10": [-1.36, 0.0, 5.1, 5.0, 5.0], "optB88-vdW": [-1.06, 0.0, 5.1, 5.0, 5.0], "RPBE": [0.0, 0.0, -0.2, -0.1, 0.1]}, {"step": "HCOOH* → COOH* + H*", "times": "7", "rev-vdW-DF2": [-0.79, 0.09, 13.0, 13.1, 13.1], "r²SCAN+rVV10": [-0.85, 0.06, 13.0, 13.1, 13.1], "optB88-vdW": [-0.7, 0.17, 12.5, 12.7, 12.8], "RPBE": [-0.85, 0.04, 13.0, 13.1, 13.1], "bonds_at_the_saddle": "C–H 1.34 Å", "log10_prefactor": 13.9}, {"step": "COOH* → CO* + OH*", "times": "7", "rev-vdW-DF2": [-1.0, 0.55, 8.4, 9.4, 10.2], "r²SCAN+rVV10": [-1.09, 0.59, 8.0, 9.1, 9.9], "optB88-vdW": [-0.99, 0.47, 9.3, 10.1, 10.8], "RPBE": [-0.98, 0.36, 10.5, 11.1, 11.6], "bonds_at_the_saddle": "C–O 1.68 Å", "log10_prefactor": 14.3}, {"step": "CHC* → CH* + C*", "times": "7/2", "rev-vdW-DF2": [-1.05, 0.52, 7.7, 8.6, 9.2], "r²SCAN+rVV10": [-1.2, 0.52, 7.7, 8.6, 9.2], "optB88-vdW": [-0.97, 0.58, 7.0, 8.1, 8.8], "RPBE": [-0.96, 0.55, 7.3, 8.3, 9.0], "bonds_at_the_saddle": "C–C 1.92 Å", "log10_prefactor": 13.2}, {"step": "OH* + C* → COH*", "times": "7/2", "rev-vdW-DF2": [0.77, 1.79, -5.8, -2.5, -0.2], "r²SCAN+rVV10": [0.98, 2.01, -8.2, -4.5, -1.9], "optB88-vdW": [0.73, 1.74, -5.4, -2.1, 0.2], "RPBE": [0.52, 1.57, -3.6, -0.6, 1.4], "bonds_at_the_saddle": "C–O 1.99 Å", "log10_prefactor": 13.2}, {"step": "COH* → CO* + H*", "times": "7/2", "rev-vdW-DF2": [-0.59, 0.97, 4.7, 6.2, 7.3], "r²SCAN+rVV10": [-0.64, 1.03, 4.1, 5.7, 6.8], "optB88-vdW": [-0.6, 1.02, 4.2, 5.8, 6.9], "RPBE": [-0.6, 1.04, 3.9, 5.6, 6.7], "bonds_at_the_saddle": "O–H 1.34 Å", "log10_prefactor": 14.7}, {"step": "OH* → H* + O*", "times": "7/2", "rev-vdW-DF2": [-0.59, 0.73, 6.9, 7.9, 8.7], "r²SCAN+rVV10": [-0.61, 0.83, 5.9, 7.1, 8.0], "optB88-vdW": [-0.55, 0.77, 6.4, 7.6, 8.4], "RPBE": [-0.6, 0.74, 6.8, 7.8, 8.6], "bonds_at_the_saddle": "O–H 1.35 Å", "log10_prefactor": 14.4}, {"step": "CH* + O* → HCO*", "times": "7/2", "rev-vdW-DF2": [1.33, 1.9, -7.3, -3.7, -1.2], "r²SCAN+rVV10": [1.44, 2.04, -8.8, -5.0, -2.3], "optB88-vdW": [1.26, 1.81, -6.4, -3.0, -0.6], "RPBE": [1.3, 1.89, -7.3, -3.7, -1.2], "bonds_at_the_saddle": "C–O 1.90 Å", "log10_prefactor": 12.9}, {"step": "HCO* → CO* + H*", "times": "7/2", "rev-vdW-DF2": [-0.67, 0.53, 9.0, 9.8, 10.4], "r²SCAN+rVV10": [-0.71, 0.48, 9.5, 10.3, 10.8], "optB88-vdW": [-0.6, 0.59, 8.3, 9.2, 9.9], "RPBE": [-0.81, 0.52, 9.1, 9.9, 10.5], "bonds_at_the_saddle": "C–H 1.49 Å", "log10_prefactor": 14.5}, {"step": "CO* → CO(g)", "times": "14", "values": "as above"}, {"step": "2 H* → H2*, with no saddle by assumption", "times": "35/4", "values": "as above"}, {"step": "H2* → H2(g)", "times": "35/4", "values": "as above"}]}]}, "competing_reactions": {"fastest_steps_of_each_reactant_and_ligand": {"Ru(C2H5)Cp(CO)2*": [{"step": "Ru(C2H5)Cp(CO)2* → Ru(cyclo[CCHCHCHCH])(C2H5)(CO)2* + H*", "values": "as above"}, {"step": "Ru(C2H5)Cp(CO)2* → Ru(C2H5)(CO)2* + (Cp)*", "note": "Its top is the highest of several saddles.", "rev-vdW-DF2": [-1.52, 0.24, 10.7, 11.1, 11.4], "r²SCAN+rVV10": [-1.71, 0.27, 10.5, 11.0, 11.3], "optB88-vdW": [-1.42, 0.24, 10.8, 11.2, 11.5], "RPBE": [-1.45, 0.28, 10.4, 10.9, 11.2], "bonds_at_the_saddle": "Ru–C 2.17 Å", "log10_prefactor": 13.3}, {"step": "Ru(C2H5)Cp(CO)2* → Ru(C2H5)Cp(CO)* + CO*", "rev-vdW-DF2": [0.4, 8.3, 9.1, 9.7], "r²SCAN+rVV10": [-1.3, 0.44, 7.9, 8.8, 9.5], "optB88-vdW": [0.25, 10.0, 10.5, 10.9], "RPBE": [-1.4, 0.18, 10.7, 11.1, 11.4], "bonds_at_the_saddle": "Ru–C 2.17 Å", "log10_prefactor": 12.7}, {"step": "Ru(C2H5)Cp(CO)2* → Ru(C2H5)Cp(CO)2(g)", "rev-vdW-DF2": [3.6, 3.6, -18.7, -11.9, -7.2], "r²SCAN+rVV10": [4.15, 4.15, -24.6, -16.8, -11.3], "optB88-vdW": [3.28, 3.28, -15.4, -9.2, -4.9], "RPBE": [0.73, 0.73, 11.8, 13.1, 13.1], "log10_prefactor": 19.7}], "HCOOH*": [{"step": "HCOOH* → COOH* + H*", "values": "as above"}, {"step": "HCOOH* → HCOO* + H*", "rev-vdW-DF2": [-1.04, 0.43, 11.5, 12.1, 12.5], "r²SCAN+rVV10": [-1.08, 0.55, 10.2, 11.0, 11.6], "optB88-vdW": [-1.08, 0.4, 11.8, 12.3, 12.7], "RPBE": [-1.32, 0.07, 13.0, 13.1, 13.1], "bonds_at_the_saddle": "O–H 1.33 Å", "log10_prefactor": 15.9}, {"step": "HCOOH* → HCO* + OH*", "rev-vdW-DF2": [-1.13, 0.24, 11.3, 11.7, 12.0], "r²SCAN+rVV10": [-1.23, 0.3, 10.6, 11.2, 11.5], "optB88-vdW": [-1.1, 0.21, 11.6, 12.0, 12.2], "RPBE": [-1.01, 0.12, 12.6, 12.8, 12.9], "bonds_at_the_saddle": "C–O 1.92 Å", "log10_prefactor": 13.8}, {"step": "HCOOH* → HCOOH(g)", "rev-vdW-DF2": [1.08, 1.08, 6.8, 8.7, 10.1], "r²SCAN+rVV10": [1.36, 1.36, 3.8, 6.3, 8.0], "optB88-vdW": [1.06, 1.06, 7.0, 8.9, 10.1], "RPBE": [0.0, 0.0, 13.0, 13.1, 13.1], "log10_prefactor": 18.2}], "C2H5*": [{"step": "C2H5* → C2H4* + H*", "rev-vdW-DF2": [-0.48, 0.23, 11.5, 11.7, 11.9], "r²SCAN+rVV10": [-0.56, 0.21, 11.7, 11.8, 12.0], "optB88-vdW": [-0.41, 0.31, 10.6, 11.0, 11.3], "RPBE": [-0.31, 0.36, 10.1, 10.6, 10.9], "bonds_at_the_saddle": "C–H 1.52 Å", "log10_prefactor": 13.7}, {"step": "C2H5* → CH3CH* + H*", "rev-vdW-DF2": [-0.51, 0.26, 11.4, 11.7, 11.9], "r²SCAN+rVV10": [-0.56, 0.27, 11.3, 11.6, 11.9], "optB88-vdW": [-0.43, 0.32, 10.8, 11.2, 11.5], "RPBE": [-0.5, 0.28, 11.2, 11.5, 11.8], "bonds_at_the_saddle": "C–H 1.56 Å", "log10_prefactor": 14.0}, {"step": "C2H5* → CH2* + CH3*", "rev-vdW-DF2": [-0.52, 0.92, 4.0, 5.6, 6.8], "r²SCAN+rVV10": [-0.63, 0.98, 3.3, 5.1, 6.3], "optB88-vdW": [-0.39, 0.94, 3.8, 5.5, 6.6], "RPBE": [-0.31, 0.97, 3.4, 5.1, 6.4], "bonds_at_the_saddle": "C–C 2.05 Å", "log10_prefactor": 13.7}], "(Cp)*": [{"step": "(Cp)* → cyclo[CCHCHCHCH]* + H*", "rev-vdW-DF2": [0.01, 0.65, 7.5, 8.5, 9.2], "r²SCAN+rVV10": [-0.04, 0.68, 7.2, 8.2, 9.0], "optB88-vdW": [0.06, 0.69, 7.1, 8.1, 8.9], "RPBE": [0.04, 0.68, 7.2, 8.2, 9.0], "bonds_at_the_saddle": "C–H 1.65 Å", "log10_prefactor": 14.2}, {"step": "(Cp)* → CHCHCHCHCH*", "rev-vdW-DF2": [-0.06, 0.56, 7.4, 8.4, 9.1], "r²SCAN+rVV10": [-0.18, 0.58, 7.2, 8.2, 8.9], "optB88-vdW": [0.01, 0.6, 7.0, 8.1, 8.8], "RPBE": [-0.07, 0.58, 7.2, 8.2, 9.0], "bonds_at_the_saddle": "C–C 1.94 Å", "log10_prefactor": 13.3}], "CO*": [{"step": "CO* → C* + O*", "rev-vdW-DF2": [-0.78, 1.51, -3.3, -0.5, 1.4], "r²SCAN+rVV10": [-0.95, 1.5, -3.2, -0.5, 1.4], "optB88-vdW": [-0.69, 1.59, -4.1, -1.3, 0.8], "RPBE": [-0.52, 1.73, -5.6, -2.5, -0.3], "bonds_at_the_saddle": "C–O 1.76 Å", "log10_prefactor": 12.7}, {"step": "CO* → CO(g)", "values": "as above"}]}, "the_precursor_alone": {"about": "One dose and purge of the precursor on the clean face at 400 °C, in rev-vdW-DF2's simulation.", "gases_given_off_less_taken_up_per_nm2": {"H2(g)": 7.1, "CO(g)": 6.3, "Ru(C2H5)Cp(CO)2(g)": -3.1, "C2H4(g)": 2.1}, "left_on_each_nm2": {"CCHCHC*": 4.4, "C2*": 0.079}, "one_of_its_routes": "Ru(C2H5)Cp(CO)2(g) → Ru(s) + 5/4 CCHCHC* + C2H4(g) + 2 CO(g) + 7/4 H2(g)", "steps": [{"step": "Ru(C2H5)Cp(CO)2(g) → Ru(C2H5)Cp(CO)2*", "values": "as above"}, {"step": "Ru(C2H5)Cp(CO)2* → Ru(cyclo[CCHCHCHCH])(C2H5)(CO)2* + H*", "values": "as above"}, {"step": "Ru(cyclo[CCHCHCHCH])(C2H5)(CO)2* → Ru(C2H5)(CO)2* + cyclo[CCHCHCHCH]*", "values": "as above"}, {"step": "Ru(C2H5)(CO)2* → Ru(C2H5)(CO)* + CO*", "values": "as above"}, {"step": "cyclo[CCHCHCHCH]* → CHCHCHCCH*", "values": "as above"}, {"step": "Ru(C2H5)(CO)* → Ru(C2H5)* + CO*", "values": "as above"}, {"step": "CHCHCHCCH* → CHCCHCHC* + H*", "values": "as above"}, {"step": "CHCCHCHC* → CCHCHC* + CH*", "values": "as above"}, {"step": "Ru(C2H5)* → Ru(C2H4)* + H*", "values": "as above"}, {"step": "Ru(C2H4)* → Ru* + C2H4*", "values": "as above"}, {"step": "C2H4* → C2H4(g)", "rev-vdW-DF2": [1.64, 1.64, -0.6, 2.4, 4.5], "r²SCAN+rVV10": [1.9, 1.9, -3.4, 0.1, 2.6], "optB88-vdW": [1.51, 1.51, 0.8, 3.6, 5.5], "RPBE": [0.77, 0.77, 8.6, 10.1, 11.0], "log10_prefactor": 16.9}, {"step": "CO* → CO(g)", "times": "2", "values": "as above"}, {"step": "CH* → C* + H*", "times": "1/2", "values": "as above"}, {"step": "CH* + C* → CHC*", "times": "1/2", "values": "as above"}, {"step": "2 CHC* → CCHCHC*", "times": "1/4", "values": "as above"}, {"step": "2 H* → H2*, with no saddle by assumption", "times": "7/4", "values": "as above"}, {"step": "H2* → H2(g)", "times": "7/4", "values": "as above"}, {"step": "Ru* → Ru(s)", "values": "as above"}]}, "by_thermodynamics": {"about": "Each reactant's most favourable overall reaction by itself or with the film, whatever its rate, among the calculated solids and this network's gases, by rev-vdW-DF2's free energy at 300 °C.", "Ru(C2H5)Cp(CO)2": {"reaction": "Ru(C2H5)Cp(CO)2(g) → Ru(s) + 11/2 C(s) + CO2(g) + 5/2 CH4(g)", "electronic energy, and free energy at 200, 300 and 400 °C with each gas at 1 bar, in eV": {"rev-vdW-DF2": [-3.8, -5.16, -5.42, -5.66], "r²SCAN+rVV10": [-3.84, -5.2, -5.46, -5.7], "optB88-vdW": [-3.78, -5.14, -5.4, -5.64], "RPBE": [-3.04, -4.4, -4.66, -4.9]}, "agreement": "The functionals agree on the sign at 300 °C, where they differ by up to 0.80 eV, or 15% of its mean size."}, "HCOOH": {"reaction": "HCOOH(g) → 3/4 CO2(g) + 1/4 CH4(g) + 1/2 H2O(g)", "electronic energy, and free energy at 200, 300 and 400 °C with each gas at 1 bar, in eV": {"rev-vdW-DF2": [-0.48, -0.78, -0.84, -0.9], "r²SCAN+rVV10": [-0.51, -0.81, -0.87, -0.93], "optB88-vdW": [-0.5, -0.8, -0.86, -0.92], "RPBE": [-0.62, -0.92, -0.98, -1.04]}, "agreement": "The functionals agree on the sign at 300 °C, where they differ by up to 0.14 eV, or 16% of its mean size."}}, "decomposition_in_the_gas": {"method": "Single points in Gaussian bases in our DFT code, on PBE0-D3(BJ) structures, for the single steps that a search with the learned potential OrbMol-v2 found likeliest. Saddles have transition-state theory's rates, and bonds that break without one a ceiling, from rejoining at every collision. The rates are for 10 Pa of the vapour in 100 Pa of N2, and are forward ones alone, so less is lost where the products rejoin. Surfaces, chains and routes of several steps aren't counted, and can be far faster. Against 5 measured rates of silanes' and aluminium alkyls' eliminations at high pressure, the rates were off by a mean factor of 18.1 in ωB97M-V, 19.8 in PBE0-D3(BJ) and 86.0 in r²SCAN-D4. As free-energy barriers, in ωB97M-V, 8 differences between them of over 0.2 eV (0.68 on average) were 29% off, and 100% had the right sign. So ωB97M-V missed our pass mark (tenfold, with differences under 50% off and 85% right in sign). No transition metal's rate was checked, nor the slowing at low pressure. These rates aren't in the simulation.", "Ru(C2H5)Cp(CO)2": {"fastest_at_400_°C": "Ru(C2H5)Cp(CO)2 → Ru(C2H5)Cp(CO) + CO", "doubts": ["Some of these results are doubtful; see the notes after them."], "log10 of a ceiling on the calculated channels' forward rate per second at 200, 300 and 400 °C": {"ωB97M-V": [3.2, 5.5, 6.3], "PBE0-D3(BJ)": [0.2, 3.3, 5.4], "r²SCAN-D4": [-1.3, 2.2, 4.7], "ωB97M(2)": [2.0, 4.7, 6.1], "CCSD(T)": [2.4, 5.0, 6.2]}, "notes_on_the_results": {"doubts": ["In Ru(C2H5)Cp(CO) a C–H bond fills the empty site, and has to be displaced for the products to rejoin, so the ceiling may be far too high."]}}, "HCOOH": {"fastest_at_400_°C": "HCOOH → H2O + CO", "log10 of the calculated channels' forward rate per second at 200, 300 and 400 °C": {"ωB97M-V": [-18.4, -13.1, -9.4], "PBE0-D3(BJ)": [-18.0, -12.8, -9.1], "r²SCAN-D4": [-16.7, -11.7, -8.2], "ωB97M(2)": [-18.3, -13.0, -9.3], "CCSD(T)": [-18.4, -13.1, -9.3]}}}}, "simulated_growth": {"about": "Simulated every 25 °C. Growth is the metal's atoms a nm² in the last cycle, and counts from 0.15. It's unlimited, as in chemical vapour deposition, if it's over 30 or if a dose of the precursor by itself still deposits over a quarter as much after 200 to 1,900 s of it, on the shared steps, which lack any traps or routes that this cycle's add. That deposit may then still be changing, by tenfold or more. What one reactant deposits otherwise is named at about that share, and etching is a net loss of the metal. Such rates assume an endless supply of gas. Self-limited growth needn't be saturated, since the cycle may clear the residues that stop a reactant by itself. A window is where growth is self-limited, the metal's share of the deposit is within 9 at.% of the film's, the precursor doesn't go on depositing with its residues, and no foreign solid is named. One is named only if it's favoured at the end of every dose (in unlimited growth, of the precursor's), among the elements and the incomplete set of compounds, nearly all binary, that were calculated. The face also has to hold over one atom a nm² of each of its foreign elements, even if only in whole ligands, so a solid may be favoured within a window too. Of several, the one that gains most for each of its atoms is named, though another may be more stable. All four functionals put every checked deposition from a halide, a carbonyl or RuO4 too far uphill, by about half of its enthalpy's mean size, so a lack of growth, or etching, may be false even where they agree.", "doubt": "The precursor's carbon has no sink in the model's main runs, so any that stays shuts the face, and limits the growth by assumption. A lack of deposition by the precursor alone, or a window's upper end, is therefore no sign that it's stable. In the other limit, if its carbon can also become graphite with no barrier, which may be too easy, the precursor alone first goes on depositing at 325 °C in rev-vdW-DF2. Only bare C atoms and chains become graphite, so any other fragments can jam the face, and delay that by over 100 K. Whether rev-vdW-DF2 has a window rests on which adsorbates are assumed to crowd each other.", "rev-vdW-DF2": {"outcomes": {"50 to 300 °C": "no growth of Ru, with solid C favoured", "325 °C": "self-limited growth, with solid C favoured", "350 to 650 °C": "self-limited growth"}, "°C": [100, 150, 200, 250, 300, 350, 400], "Ru in a cycle": [0, 0, 0, 0, 0.12, 2.8, 3.3], "Ru from the precursor alone, with no sink for its carbon": [0, 0, 0, 0, 0, 0, 0], "Ru from the precursor alone, if its residues can form solids, and its carbon graphite, with no barrier": [0, 0, 0, 0, 0.026, 4.5, 6.3], "C left in broken ligands by its first dose": [12, 17, 17, 18, 18, 18, 18], "at_300_°C_where_the_cycles_give_no_growth": {"left_on_each_nm2": {"O*": 7.6, "CCHCHC*": 4.3, "C*": 0.18}, "most_limiting_step": "CCHCHC* → 2 CHC*, in the dose and purge of HCOOH. Its barrier on the bare face is 1.47 eV. Made ten times faster both ways, it raises the growth a few cycles later from 0.12 to 0.72, the most of 35 tried that pile up no residue. Over the last 20 of 200 more cycles the mean growth is 0.72 with that haste, and 0.12 without."}}, "r²SCAN+rVV10": {"outcomes": {"50 to 325 °C": "no growth of Ru, with solid C favoured", "350 to 400 °C": "self-limited growth, with solid C favoured", "425 to 650 °C": "self-limited growth"}, "°C": [100, 150, 200, 250, 300, 350, 400], "Ru in a cycle": [0, 0, 0, 0, 0, 0.28, 2.3], "Ru from the precursor alone, with no sink for its carbon": [0, 0, 0, 0, 0, 0, 0], "Ru from the precursor alone, if its residues can form solids, and its carbon graphite, with no barrier": [0, 0, 0, 0, 0, 0.3, 4.6], "still_changing_in_the_last_cycle": "75 °C", "C left in broken ligands by its first dose": [10, 16, 17, 17, 18, 18, 18], "at_325_°C_where_the_cycles_give_no_growth": {"left_on_each_nm2": {"O*": 8.2, "CCHCHC*": 4.4}, "most_limiting_step": "CCHCHC* → 2 CHC*, in the dose and purge of HCOOH. Its barrier on the bare face is 1.52 eV. Made ten times faster both ways, it raises the growth a few cycles later from 0.051 to 0.24, the most of 39 tried that pile up no residue. Over the last 20 of 200 more cycles the mean growth is 0.24 with that haste, and 0.051 without."}}, "optB88-vdW": {"outcomes": {"50 to 300 °C": "no growth of Ru, with solid C favoured", "325 to 350 °C": "self-limited growth, with solid C favoured", "375 to 650 °C": "self-limited growth"}, "°C": [100, 150, 200, 250, 300, 350, 400], "Ru in a cycle": [0, 0, 0, 0, 0.1, 2.7, 3.4], "Ru from the precursor alone, with no sink for its carbon": [0, 0, 0, 0, 0, 0, 0], "Ru from the precursor alone, if its residues can form solids, and its carbon graphite, with no barrier": [0, 0, 0, 0, 0.01, 4.5, 5.7], "C left in broken ligands by its first dose": [12, 17, 17, 18, 18, 18, 18], "at_300_°C_where_the_cycles_give_no_growth": {"left_on_each_nm2": {"O*": 7.6, "CCHCHC*": 4.3, "C*": 0.14}, "most_limiting_step": "CCHCHC* → 2 CHC*, in the dose and purge of HCOOH. Its barrier on the bare face is 1.50 eV. Made ten times faster both ways, it raises the growth a few cycles later from 0.1 to 0.57, the most of 35 tried that pile up no residue. Over the last 20 of 200 more cycles the mean growth is 0.57 with that haste, and 0.1 without."}}, "RPBE": {"outcomes": {"50 to 250 °C": "no growth of Ru, with solid C favoured", "275 °C": "no growth of Ru", "300 to 650 °C": "self-limited growth"}, "°C": [100, 150, 200, 250, 300, 350, 400], "Ru in a cycle": [0, 0, 0, 0.0078, 0.15, 0.48, 0.75], "Ru from the precursor alone, with no sink for its carbon": [0, 0, 0, 0, 0, 0, 0], "Ru from the precursor alone, if its residues can form solids, and its carbon graphite, with no barrier": [0.018, 0.014, 0.012, 0.012, 0.013, 0.011, 0.011], "C left in broken ligands by its first dose": [6.4, 6.3, 7.6, 7.2, 4.8, 3.4, 3.2], "at_275_°C_where_the_cycles_give_no_growth": {"left_on_each_nm2": {"O*": 7.5, "C*": 3.5}, "most_limiting_step": "C* + O* → CO*, in the dose and purge of HCOOH. Its barrier on the bare face is 2.25 eV. Made ten times faster both ways, it raises the growth a few cycles later from 0.056 to 0.18, the most of 37 tried that pile up no residue. Over the last 20 of 200 more cycles the mean growth is 0.18 with that haste, and 0.056 without."}}, "rev-vdW-DF2, if every adsorbate crowds every other": {"50 to 350 °C": "no growth of Ru, with solid C favoured", "375 to 400 °C": "self-limited growth, with solid C favoured", "425 to 650 °C": "no growth of Ru"}}, "one_simulated_cycle": {"about": "Cycle 3 of rev-vdW-DF2's simulation at 375 °C, on each nm². Only the largest amounts are given.", "doses": [{"dose": "Ru(C2H5)Cp(CO)2", "gases_given_off_less_taken_up": {"CO(g)": 8.3, "H2(g)": 7.1, "Ru(C2H5)Cp(CO)2(g)": -3.0, "C2H4(g)": 2.1}, "left_after_its_purge": {"CCHCHC*": 3.9, "O*": 0.75, "C*": 0.62}}, {"dose": "HCOOH", "gases_given_off_less_taken_up": {"HCOOH(g)": -9700000, "H2(g)": 9700000, "CO2(g)": 9700000, "CO(g)": 15000, "H2O(g)": 15000}, "left_after_its_purge": {"O*": 3.0, "C*": 1.4}}]}, "simulated_window_up_to_400_°C": {"rev-vdW-DF2": "350 to 400 °C", "r²SCAN+rVV10": "none", "optB88-vdW": "375 to 400 °C", "RPBE": "300 to 400 °C", "agreement": "The functionals disagree on whether there is one.", "rev-vdW-DF2, if every adsorbate crowds every other": "none", "what the precursor's own deposition leaves of each window if its carbon can also become graphite with no barrier": {"rev-vdW-DF2": "none", "optB88-vdW": "none", "RPBE": "300 to 400 °C"}, "caveat": "Within rev-vdW-DF2's window, a long dose of the precursor by itself favours solid C. It might go on decomposing on that solid, which the model can't show, so a real window may end far lower.", "solids_within_a_cycle": "At 375 °C rev-vdW-DF2 favours solid C after Ru(C2H5)Cp(CO)2, by 0.71 eV an atom. The model keeps such atoms on top, for another dose to remove, so a real film may be less pure, or that solid.", "self-limited growth, without the window's other conditions": {"rev-vdW-DF2": "325 to 400 °C", "r²SCAN+rVV10": "350 to 400 °C", "optB88-vdW": "325 to 400 °C", "RPBE": "300 to 400 °C"}}}